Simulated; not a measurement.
{"formula": "Tl2AgBr2Cl2", "space_group": "Pmm2", "property": "electric field gradients and quadrupole couplings", "method": {"name": "r²SCAN+rVV10", "program": "dft", "known_error": "In our tests on 74 crystals, none a known magnet or with a U, 83 quadrupole couplings lay typically 10% from the measured ones, but small ones can be far off, and in four salts with nearly degenerate d orbitals Fe's Mössbauer splittings were mostly 1.6 to 3 times too large."}, "notes": ["The gradients are for atoms at rest. Vzz is the tensor's principal value of largest size. A coupling is the size of eQVzz/h, for the isotope's tabulated quadrupole moment Q (Stone, IAEA, INDC(NDS)-0833, 2021). A site's number counts its element's sites in the structure's order.", "Spin–orbit coupling is left out, which can move the gradients at and beside Tl. In our tests it moved some heavy elements' by next to nothing, and Bi's in Bi₂Se₃ by over half.", "We haven't compared a gradient at Tl1 and Tl2 with measurement, so the known error doesn't cover it.", "The gradients are those of the magnetic state, whose order, uneven filling of the orbitals or slight distortion can give a site a gradient or an asymmetry that the structure's symmetry forbids. Where it makes a site's atoms differ, the largest is given. An NQR line leaves out the hyperfine field of that order, which would split it.", "The remaining notes are on the crystal's structure and ground state.", "r²SCAN+rVV10 can choose the wrong magnetic order, or give one to a crystal that really has none."], "caution": "Some of these results are doubtful; see the notes after them.", "values": {"sites": {"Tl1": {"Vzz_1e21_V_per_m2": -1.97, "asymmetry": 0.68}, "Tl2": {"Vzz_1e21_V_per_m2": -1.99, "asymmetry": 0.83}, "Ag": {"Vzz_1e21_V_per_m2": 6.52, "asymmetry": 0.02}, "Br": {"Vzz_1e21_V_per_m2": 31.6, "asymmetry": 0.01, "isotope": "79Br", "quadrupole_coupling_size_MHz": 236, "highest_NQR_line_MHz": 118}, "Cl": {"Vzz_1e21_V_per_m2": 11.6, "asymmetry": 0.12, "Vzz_axis": "towards a neighbouring Ag", "isotope": "35Cl", "quadrupole_coupling_size_MHz": 23.0, "highest_NQR_line_MHz": 11.5}}}, "structure": {"cell": {"a": 4.109, "b": 7.363, "c": 7.381}, "sites": [["Tl", "1a", 0, 0, 0], ["Tl", "1b", 0, 0.5, 0.4622], ["Ag", "1c", 0.5, 0, 0.4854], ["Br", "2h", 0.5, 0.2468, 0.73], ["Cl", "2h", 0.5, 0.2352, 0.2486]], "relaxed_in": "r²SCAN+rVV10", "starting_structure": "a calculated one from the Open Quantum Materials Database"}, "ground_state": {"method": "r²SCAN+rVV10", "program": "dft", "energy_above_hull_meV_per_atom": 78, "magnetic_order": "antiferromagnetic"}, "notes_on_the_results": {"notes": ["Among the atoms of Cl, Vzz lies along 2 different directions.", "By Löwdin's projections, Cl's p orbital along the axis of Vzz holds 1.72 electrons, and the two across it 1.86 each on average. These counts move charge from anions to cations, so they compare only between sites with like neighbours, and to about 0.03 electron. In our tests an imbalance of under 0.2 electron followed the gradient poorly.", "Where the asymmetry is near 1, Vzz's sign and axis say little.", "The remaining notes are on the crystal's structure and ground state.", "In r²SCAN+rVV10, a gap as narrow as this crystal's is often half the real one, or less."]}, "run_times": {"this_property": ["r²SCAN+rVV10 single point with electric field gradients (14 atoms, 96 k-points, spin-polarised): 45 s on 16 vCPUs (Intel Xeon).", "r²SCAN+rVV10 single point (14 atoms, 96 k-points, spin-polarised): 46 s on 16 vCPUs (Intel Xeon).", "Together these used 24 vCPU-minutes."]}}